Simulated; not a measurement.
{"formula": "Pt3Ga7", "space_group": "Im-3m", "property": "pair of antisites", "of": {"defect": "Ga and Pt on each other's sites", "charge": 0}, "method": {"name": "r²SCAN supercell, relaxed in a fixed cell", "program": "dft", "known_error": "It wasn't checked against measurement; in our tests larger cells changed it by up to 0.52 eV, and may change it by more where the two atoms aren't neighbours or leave their sites."}, "notes": ["Two nearby atoms of unlike elements, from among Ga and Pt, were exchanged in a supercell of 80 atoms that repeats every 12.4 Å, and all atoms were relaxed in the fixed cell.", "An element's sites are numbered in the order in which the structure lists them.", "The values leave out spin–orbit coupling."], "values": {"energy_to_exchange_two_nearby_atoms_eV": 1.98}, "structure": {"cell": {"a": 8.797}, "sites": [["Pt", "12e", 0.3412, 0, 0], ["Ga", "12d", 0.25, 0, 0.5], ["Ga", "16f", 0.1642, 0.1642, 0.1642]], "relaxed_in": "r²SCAN", "starting_structure": "a calculated one from the Materials Project"}, "ground_state": {"method": "r²SCAN", "program": "dft", "energy_above_hull_meV_per_atom": 9, "magnetic_order": "none"}, "notes_on_the_results": {"notes": ["The cheapest pair is Ga2–Pt (2.57 Å), whose exchange takes 1.98 eV.", "The mean distance to the atoms that were nearest to each site goes from 2.58 to 2.71 Å with Pt on Ga2's site (2 Ga and 2 Pt, which end at 2.49 to 2.90 Å) and from 2.61 to 2.66 Å with Ga on Pt's site (2 Pt and 7 Ga, which end at 2.49 to 2.82 Å). The distances that shorten by 0.4 Å or more, to under 3.6 Å, are 2 Ga–Pt from 3.37 to 2.63 Å. One Pt atom moves by 0.6 Å.", "The final run's finer k-points raised the swap's energy by 0.31 eV, which is included. A learned potential (PET-OMat) gave DFT its first guesses, and found no other low minimum by pushing the atoms around this pair, leaving aside any in which it goes back. Also relaxed: Ga1–Pt (2.61 Å), 0.04 eV higher."]}, "run_times": {"this_property": ["The learned potential PET-OMat, relaxations of a supercell with an antisite pair (80 atoms, 2 defect positions): 45 s on 16 vCPUs (Intel Xeon).", "r²SCAN relaxation in a fixed cell, 3 runs (80 atoms, 16 k-points): from 48 s (5 steps) to 1.7 min (4 steps) on 16 vCPUs, summing to 3.6 min.", "r²SCAN single point, 7 runs: from 7 s (20 atoms, 500 k-points) to 7.8 min (80 atoms, 5×5×5 k-mesh) on 16 vCPUs, summing to 22 min.", "r²SCAN single point (20 atoms, 4×4×4 k-mesh): 18 s on 4 vCPUs (Intel Xeon).", "Together these used 7.1 vCPU-hours.", "Its runs, timed or not, include those on the perfect crystal."]}}